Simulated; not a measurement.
{"material": "amorphous Sm₀.₆Ti₀.₄O₁.₇ on GaN", "family": "amorphous insulators on GaN and silicon carbide", "design": {"channel": "GaN", "host": "Sm", "guest": "Ti", "share": 0.4, "nitrogen": 0}, "what": "band alignment of amorphous Sm₀.₆Ti₀.₄O₁.₇ on GaN(0001)", "method": "The line-up is the mean of 10 stacks in r²SCAN, and the insulator's edges are the median of 6 vibrating cells in dielectric-dependent PBE0. All were quenched with the learned potential PET-MAD. The channel's edges are HSE06's, with spin–orbit coupling. The code is our DFT code, but for the channel's lattice and spin–orbit shift and the permittivity, which are VASP's. The interfaces are abrupt, with no interlayer. A stack has a gap if r²SCAN gives it over 0.3 eV at its one k-point. The others are averaged in, and the barriers are unsound if they are the majority. The optical permittivity is from r²SCAN in VASP.", "check_against_measurements": {"summary": "Barriers for holes were compared with 18 photoemission values from three groups, mostly of simple oxides on GaN. A change of insulator within one group's values was 0.63 eV off, against 1.03 eV for predicting no change, but among the metal oxides alone it was hardly better than predicting no change. Barriers for electrons failed the same check (1.6 eV off, no better than no change), and oxynitrides, the interface's own dipole and the other properties are unchecked.", "properties": {"barrier for holes": {"bar": "missed, with an error in a change of 0.63 eV, where 0.5 was allowed and predicting no change gives 1.03", "least_change_taken_as_resolved": "0.65 eV"}}, "failed": {"barrier for electrons": "an error in a change of 1.63 eV, against a bar of 0.50 and 1.60 for predicting no change"}}, "known_limit": "Against 12 measured cases on GaN and SiC, ten of this method's conduction edges were within about 0.8 eV, as often high as low. MgO's was about 3 eV too low, and that of an oxide of Al and Ti 1.5 eV too high. So a change in the barrier for electrons between insulators was no better than predicting none. Where our DFT code holds a lanthanide's 4f shell in the core, it uses pslibrary's PAW files with an added f projector. That projector was set by agreement with VASP, so a repeat in VASP isn't wholly independent.", "caveats": ["The learned potential treated Sm as Y. DFT has Sm with its 4f shell in the core, so the edges leave out any 4f levels.", "By our own rule, a cell is partly crystallised if its cations' strongest Bragg peak is over half a perfect crystal's. Glassy ones have 0.15 to 0.4 of it, and some lie between.", "The hybrid's gaps of these glasses can miss those of real films by about 2 eV either way. Silica's is 9.9 eV against a measured 8.9 (Afanas'ev and Stesmans, 2000), and MgO's barriers on GaN are 2.3 eV for holes and 0.1 for electrons, against a measured 1.2 and 2.8 (Supardan and colleagues, 2019)."], "percent_of_stacks_with_a_gap": 100.0, "channel_gap_ev": 3.154, "values": {"electron_barrier_ev": 1.175, "hole_barrier_ev": 0.959, "insulator_gap_ev": 5.288, "density_g_cm3": 5.736, "optical_permittivity": 4.145}, "standard_errors_of_sampling": {"electron_barrier_ev": 0.091, "hole_barrier_ev": 0.083, "insulator_gap_ev": 0.074, "density_g_cm3": 0.048, "optical_permittivity": 0.038}, "partly_crystallised_but_counted_with_the_rest": {"stacks": "0 of 10", "cells_of_the_glass": "0 of 6"}, "definitions": "The barrier for holes is the channel's valence edge less the insulator's, and that for electrons is the insulator's conduction edge less the channel's. By our own rule, the glass's valence edge passes over one filled level for every 20 anions, which in oxides usually puts it 0.2 to 0.7 eV under the highest, and with nitrogen can put it further. Its conduction edge passes over up to as many empty levels that are spread over fewer than ten atoms.", "run_times": ["r²SCAN and HSE06 on the channel's crystal in our DFT code (4 atoms): 11 s on 16 vCPUs (Intel Xeon).", "melt, quench and vibrations of the glass with PET-MAD, 6 runs (100 atoms): 1,470 to 1,981 s each on 4 vCPUs (AMD EPYC).", "r²SCAN relaxation of the glass in our DFT code, 6 runs (100 atoms): 334 to 703 s each on 16 vCPUs (Intel Xeon).", "levels of the glass in our DFT code, once with HSE06 and twice with dielectric-dependent PBE0, 6 runs (100 atoms): 313 to 449 s each on 16 vCPUs (AMD EPYC, Intel Xeon).", "melt and quench of the insulator on the channel with PET-MAD, 10 runs (285 atoms): 716 to 1,649 s each on 16 vCPUs (AMD EPYC, Intel Xeon).", "r²SCAN relaxation of the stack in our DFT code, 10 runs (375 atoms): 560 to 1,437 s each on 16 vCPUs (AMD EPYC, Intel Xeon)."]}